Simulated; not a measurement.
{"formula": "Cu3PSe4", "space_group": "I-42m", "property": "self-trapping of a carrier as a small polaron", "of": {"carrier": "hole"}, "method": {"name": "r²SCAN supercell at one k-point, searched from several distortions in PBEsol, with the carrier's self-interaction avoided by taking its energy from an orbital of the distorted, neutral cell and its forces from a run with a twentieth of it", "program": "VASP 6.6.1, with our DFT code for the permittivities", "known_error": "In 34 cases in oxides and halides, of which only three were free holes, it agreed with measurement on whether a carrier traps itself."}, "notes": ["A starting distortion around a single atom was calculated for Cu and Se, and for no other element.", "The remaining notes are on the crystal's structure and ground state.", "r²SCAN puts Cu's and Ag's filled d levels too high, so such a compound's gap is typically 0.6 to 1.1 eV too narrow, and can close."], "caution": "Some of these results are doubtful; see the notes after them.", "structure": {"cell": {"a": 5.497, "c": 10.826}, "sites": [["Cu", "2a", 0, 0, 0], ["Cu", "4d", 0, 0.5, 0.25], ["P", "2b", 0, 0, 0.5], ["Se", "8i", 0.239, 0.239, 0.3767]], "relaxed_in": "r²SCAN", "starting_structure": "a calculated one from the Open Quantum Materials Database"}, "values": {"trapping_energy_eV": 0.0}, "ground_state": {"method": "r²SCAN", "program": "our DFT code", "energy_above_hull_meV_per_atom": 0, "magnetic_order": "none"}, "notes_on_the_results": {"notes": ["The supercell has 48 atoms, and its images lie 10.2 Å apart. In that cell, at one mean-value k-point, away from Γ, VASP relaxed six starting distortions with PBEsol, in which none bound the hole, and then the likeliest of them with r²SCAN. In r²SCAN, at that k-point, the undistorted cell's highest filled orbital is 60% on Cu and 39% on Se, counting only what lies within spheres about the atoms.", "No self-trapped hole was found. From the likeliest starting structure it spread too far to count as localised in both functionals, even when the forces that it exerts on the atoms were artificially increased. So the trapping energy is given as 0. A large polaron, wider than the cell, isn't ruled out.", "Another form of this crystal is 4 meV per atom lower, so this one may be unstable to a distortion that this supercell can't hold."]}, "run_times": {"this_property": ["Our DFT code, r²SCAN single point (8 atoms, 75 k-points): 7 s on 4 vCPUs (AMD EPYC).", "Our DFT code, r²SCAN DFPT permittivity and Born charges with their ground state (8 atoms, 75 k-points): 13 min on 4 vCPUs (AMD EPYC).", "Our DFT code, r²SCAN DFPT Γ-point phonons with their ground state (8 atoms, 75 k-points): 15 min on 16 vCPUs (AMD EPYC)."]}}